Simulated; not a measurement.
{"formula": "Ba2CuGa3", "space_group": "Pmm2", "property": "magnetic ground state among collinear orders", "method": {"name": "r²SCAN", "program": "dft", "known_error": "On metals with no moment on V to Ni or in an f shell in our tests, it told rightly whether a magnet has a net moment or is an antiferromagnet in 4 of 7, gave moments to 7 of 18 that have no magnetic order, and made weak magnets' moments several times too large. Its competing phases and elements may have used any of our builds. Put on one zero, their energies agreed within 0.13 meV per atom in nine of ten, but about one magnetic run in fifty ended in another state."}, "notes": ["The moments are spins alone, and a site's is that within a sphere whose radius is about 0.4 of its atom's shortest bond.", "A label such as Ba1 counts that element's sites, in the structure's order.", "r²SCAN can give a metal moments that are too large, or that the real one lacks, and can choose the wrong order."], "caution": "Some of these results are doubtful; see the notes after them.", "structure": {"cell": {"a": 4.362, "b": 5.004, "c": 7.646}, "sites": [["Ba", "1a", 0, 0, 0], ["Ba", "1c", 0.5, 0, 0.4949], ["Cu", "1b", 0, 0.5, 0.3327], ["Ga", "1b", 0, 0.5, 0.6609], ["Ga", "1d", 0.5, 0.5, 0.1674], ["Ga", "1d", 0.5, 0.5, 0.8306]], "relaxed_in": "r²SCAN", "starting_structure": "a calculated one from the Alexandria database"}, "values": {"magnetic_order": "ferromagnetic", "kind_of_order_is_decided_in_this_method": false, "net_moment_μB_per_formula_unit": 0.69, "magnetisation_T": 0.048, "site_moments_μB": {"Ba1": 0.04, "Ba2": 0.06, "Cu": 0.04, "Ga1": 0.08, "Ga2": 0.08, "Ga3": -0.05}, "spin_polarisation_at_fermi_level_percent": -35, "list_of_orders": [{"order": "parallel spins", "energy_meV_per_magnetic_atom": 0}, {"order": "no moments", "energy_meV_per_magnetic_atom": 36}]}, "ground_state": {"method": "r²SCAN", "program": "dft", "energy_above_hull_meV_per_atom": 62}, "notes_on_the_results": {"notes": ["A rougher run with slight opposed spins ended close enough in energy to parallel spins that those may not be the lowest, so the kind of order isn't decided.", "By their coarse meshes of k-points, the list's energies can be several meV off.", "The polarisation is averaged over about 0.1 eV, and is negative since it favours the minority spin.", "This is the lowest state found from seven collinear starts. The list's distances and energies, per Cu, are from rougher runs with fewer k-points, on the structure relaxed from parallel spins. With the two compared states relaxed and with the full k-points, the best other state lies 33 meV per Cu higher. Most of the moment lies outside the spheres of the atoms that count as magnetic, so these energies aren't couplings between those atoms' spins. One rougher run, whose opposed spins are slight within the atomic spheres, ended 15.8 meV per Cu above parallel spins, and isn't counted among the other states. So parallel spins may lead by less or not at all."]}}